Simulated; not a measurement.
{"formula": "Ca3Pd2Ga2", "space_group": "Pbcm", "property": "electron–phonon coupling and superconductivity", "method": {"name": "Harmonic phonons and their coupling to the electrons by linear response in PBEsol, without spin–orbit coupling, and then the isotropic Eliashberg equations, with an assumed μ* of 0.13, the conventional value (arXiv:cond-mat/9604124), which we take at the phonons' root mean square energy", "program": "dft", "known_error": "In our tests on 33 superconductors, which were without spin–orbit coupling, it missed the measured transition temperatures by a factor of about two on average, and 19 values of λ that are inferred from experiment by a factor of 1.4."}, "notes": ["The mesh of phonons stands for a supercell 14 Å wide. The electrons' smearing of 0.4 eV, with which the phonons were calculated, can hide a weak charge-density wave. For the sums over the Fermi surface, the phonons and their coupling were interpolated onto a much denser mesh.", "A transition temperature of zero means that none was found down to 0.1 K.", "It's in PBEsol since the DFT code's linear response in r²SCAN, as we've set it up, could have outlasted the time that we give a run."], "caution": "Some of these results are doubtful; see the notes after them.", "structure": {"cell": {"a": 5.777, "b": 7.904, "c": 13.84}, "sites": [["Ca", "4d", 0.1365, 0.2436, 0.25], ["Ca", "8e", 0.3591, 0.6064, 0.5992], ["Pd", "8e", 0.1323, 0.5321, 0.0916], ["Ga", "4c", 0.1276, 0.25, 0], ["Ga", "4d", 0.3506, 0.5937, 0.25]], "relaxed_in": "r²SCAN", "starting_structure": "a calculated one from the Materials Project"}, "values": {"electron_phonon_coupling_lambda": 0.26, "lambda_by_the_element_that_moves": {"Ca": 0.09, "Pd": 0.1, "Ga": 0.08}, "three_lowest_branches_share_of_lambda_percent": 9, "most_strongly_coupled_share_of_the_zone_that_gives_half_of_lambda_percent": 48, "superconducting_temperature_K": 0.0, "superconducting_temperature_at_other_mu_star_K": {"0.10": 0, "0.16": 0}, "superconducting_temperature_anisotropic_K": 0.0, "sommerfeld_coefficient_with_phonon_enhancement_mJ_per_K2_per_mol_of_formula_units": 9.2, "states_of_both_spins_at_fermi_level_per_eV_per_atom": 0.44, "plasma_energy_eV": 2.3, "root_mean_square_fermi_speed_1e6_m_per_s": 0.31, "coupling_weighted_logarithmic_mean_phonon_energy_meV": 12, "coupling_weighted_root_mean_square_phonon_energy_meV": 15, "lambda_times_mean_square_phonon_energy_meV2": 58, "phonon_energy_below_which_half_of_lambda_lies_meV": 12, "highest_phonon_energy_meV": 27}, "ground_state": {"method": "r²SCAN", "program": "dft", "energy_above_hull_meV_per_atom": 0, "magnetic_order": "none"}, "notes_on_the_results": {"notes": ["The values aren't for the structure given, but for the one to which it relaxes again in PBEsol, where its volume is 2.4% smaller.", "With an eighth of the points on the mesh for the Fermi surface, λ comes out within 1%. The full mesh's density of states is within 3% of the converged one. The phonons' own mesh wasn't refined. At q = (0, 0, 0.5), q = (0, 0.5, 0), q = (0, 0.5, 0.5), q = (0.5, 0, 0.5), q = (0.5, 0.5, 0) and q = (0.5, 0.5, 0.5) in the reciprocal axes of the cell that is given, where a distortion would double the primitive cell, the phonons are merely interpolated, so an instability there could be missed."]}, "run_times": {"this_property": ["PBEsol single point (28 atoms, 18 k-points): 12 s on 4 vCPUs (Intel Xeon).", "PBEsol single point (28 atoms, 150 k-points): 21 s on 16 vCPUs (AMD EPYC).", "PBEsol relaxation (28 atoms, 60 k-points, 5 steps): 21 s on 16 vCPUs (AMD EPYC).", "PBEsol DFPT electron–phonon coupling with its ground state, Boltzmann resistivity and Eliashberg equations (28 atoms, 32 k-points, 4-point q-mesh, 864-point fine k- and q-mesh): 74 min on 60 vCPUs (Intel Xeon).", "Together these used 74 vCPU-hours."]}}